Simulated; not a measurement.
{"formula": "Mo2Ru5SiB2", "space_group": "P4/mbm", "property": "Mössbauer parameters", "of": {"nucleus": "99Ru"}, "method": {"name": "r²SCAN", "program": "dft", "known_error": "In our tests its isomer shifts missed 11 measured ones by 0.06 mm/s on average, of a range of 1.9."}, "notes": ["The parameters are for atoms at rest. Velocities are for the γ ray of 89.4 keV. The coupling is eQVzz, for the excited level's tabulated quadrupole moment Q of +231 mb (Stone, IAEA, INDC(NDS)-0833, 2021). A site's number counts its element's sites in the structure's order.", "The isomer shift is against Ru metal, from the density at the nucleus by a straight line that is fitted to the measured shifts of 11 sites. Four of those are complex ions, which we calculated in salts of our own choice. We haven't compared this nucleus's calculated couplings with measured ones."], "values": {"sites": {"Ru1": {"isomer_shift_mm_per_s": -0.08, "quadrupole_coupling_mm_per_s": 0.26, "Vzz_1e21_V_per_m2": 3.36, "asymmetry": 0.11, "Vzz_axis": "along c"}, "Ru2": {"isomer_shift_mm_per_s": -0.21, "quadrupole_coupling_mm_per_s": 0.23, "Vzz_1e21_V_per_m2": 2.94, "asymmetry": 0.13, "Vzz_axis": "at right angles to c"}}, "mean_isomer_shift_mm_per_s": -0.19}, "structure": {"cell": {"a": 9.202, "c": 2.863}, "sites": [["Mo", "4g", 0.1788, 0.6788, 0], ["Ru", "2c", 0, 0.5, 0.5], ["Ru", "8j", 0.0641, 0.21, 0.5], ["Si", "2a", 0, 0, 0], ["B", "4g", 0.3744, 0.8744, 0]], "relaxed_in": "r²SCAN", "starting_structure": "a calculated one from the Alexandria database"}, "ground_state": {"method": "r²SCAN", "program": "dft", "energy_above_hull_meV_per_atom": 0, "magnetic_order": "none"}, "notes_on_the_results": {"notes": ["By Löwdin's projections, Ru1's d orbitals hold 7.20 electrons, and dxy + dx²−y² − (dxz + dyz)/2 − dz² is +0.07, with z along the axis of Vzz; Ru2's d orbitals hold 7.31 electrons, and dxy + dx²−y² − (dxz + dyz)/2 − dz² is +0.03, with z along the axis of Vzz. These counts move charge from anions to cations, so they compare only between sites with like neighbours, and to about 0.03 electron. A positive imbalance makes Vzz more positive, but uneven p orbitals, which aren't counted, often outweigh it."]}, "run_times": {"this_property": ["r²SCAN single point with electric field gradients, 2 runs (20 atoms): 13 s (352 k-points) and 17 s (750 k-points) on 16 vCPUs.", "r²SCAN single point (20 atoms, 352 k-points): 18 s on 16 vCPUs (AMD EPYC).", "Together these used 13 vCPU-minutes."]}}